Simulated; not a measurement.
{"formula": "LiTaO3", "space_group": "R3c", "property": "a dopant's or impurity's charge states, levels and formation energy", "of": {"defect": "Nb on Li's site"}, "series": ["Guests on Li's site in LiTaO3 (R3c)", "Nb on Li's site in different crystals"], "results": {"r²SCAN": {"method": {"name": "r²SCAN supercell at one k-point, searched from several starting structures in PBEsol, corrected for its size, and set against HSE06's band edges, with the energies of the states that are stable or nearly so from a larger supercell of 190 atoms", "program": "VASP 6.6.1 for the supercells and the alignment of the band edges, and our DFT code for the host's permittivities, gap in HSE06 and competing phases, with our own scripts for the search, the relaxations and the size correction", "known_error": "As it's run here, against 33 measured levels of 4d and 5d metals on a site (21 in Si or Ge), this method was 0.18 eV off on average, or 14% of the gap (35% at worst), and mostly too high, where guessing mid-gap is 26% off. Any that it didn't find in the gap (5) count as at its edge. That passed our mark. The tests of the method as it's run here weren't blind: the calculation, and our rules for which values count, were refined after results on those cases had been seen, though nothing was fitted to them. Formation energies were checked only for 8 interstitial 3d metals in Si, and were 0.43 eV (16%) from measured ones on average, and mostly too low.", "formation_energies": "They are VASP's, all lowered by 0.09 eV, which is our DFT code's difference from it on single points at a charge of +4, each with its own elements. That is because VASP's PAW files here are lighter. At a charge of −2 the shifted energy still lies about 0.15 eV below our DFT code's."}, "values": {"host_band_gap_in_HSE06_eV": 5.44, "stable_charges": [4, 3, 2, 1, 0, -1, -2], "transition_levels": [{"charges": "+4/+3", "above_valence_band_eV": 3.86, "below_conduction_band_eV": 1.58}, {"charges": "+3/+2", "above_valence_band_eV": 4.21, "below_conduction_band_eV": 1.23}, {"charges": "+2/+1", "above_valence_band_eV": 4.31, "below_conduction_band_eV": 1.12}, {"charges": "+1/0", "above_valence_band_eV": 4.46, "below_conduction_band_eV": 0.98}, {"charges": "0/-1", "above_valence_band_eV": 4.71, "below_conduction_band_eV": 0.73}, {"charges": "-1/-2", "above_valence_band_eV": 4.71, "below_conduction_band_eV": 0.72}], "formation_energy_with_fermi_level_at_valence_band_top_eV": {"+4": -14.87, "+3": -11.01, "+2": -6.8, "+1": -2.49, "0": 1.97, "-1": 6.68, "-2": 11.4}, "formation_energy_with_fermi_level_in_mid_gap_eV": -3.99, "growth_for_these_energies": {"favours_the_defect": "most", "chemical_potentials_from_elements_at_0_K_eV": {"Nb": -0.27, "Li": -1.76}, "in_equilibrium_with": ["solid LiNbO₂ from the Materials Project", "solid LiTa₄O₈ (structure by analogy)", "solid LiTa₃O₈ from the Materials Project"]}, "unpaired_electrons": {"+4": 0, "+3": 1, "+2": null, "+1": null, "0": null, "-1": 1, "-2": 0}, "capture_of_a_carrier": {"charge_before": 3, "captures": "hole", "zero_phonon_line_eV": 3.86, "relaxation_energy_eV": 1.16, "mean_phonon_energy_meV": 72, "huang_rhys_factor": 16.1, "classical_barrier_to_nonradiative_capture_eV": 1.56, "emission_peak_if_radiative_eV": 2.69, "emission_width_at_300_K_eV": 0.73}}, "bader_charges": {"method": "Bader's partition of r²SCAN's density in our DFT code, on VASP's structures and spins, in units of e. They are usually much smaller than formal charges.", "by_the_cell's_charge": {"+4": {"guest": 2.88, "atom_that_it_replaces": 0.91, "nearest_neighbours": [{"element": "O", "count": 6, "mean_charge": -1.28, "in_the_perfect_crystal": -1.32}]}, "+3": {"guest": 2.53, "atom_that_it_replaces": 0.91, "nearest_neighbours": [{"element": "O", "count": 6, "mean_charge": -1.31, "in_the_perfect_crystal": -1.32}]}, "+2": {"guest": 2.31, "atom_that_it_replaces": 0.91, "nearest_neighbours": [{"element": "O", "count": 6, "mean_charge": -1.31, "in_the_perfect_crystal": -1.32}]}, "+1": {"guest": 2.01, "atom_that_it_replaces": 0.91, "nearest_neighbours": [{"element": "O", "count": 6, "mean_charge": -1.33, "in_the_perfect_crystal": -1.32}]}, "0": {"guest": 1.72, "atom_that_it_replaces": 0.91, "nearest_neighbours": [{"element": "Ta", "count": 1, "mean_charge": 2.76, "in_the_perfect_crystal": 3.05}, {"element": "O", "count": 6, "mean_charge": -1.34, "in_the_perfect_crystal": -1.32}]}, "−1": {"guest": 1.54, "atom_that_it_replaces": 0.91, "nearest_neighbours": [{"element": "O", "count": 6, "mean_charge": -1.33, "in_the_perfect_crystal": -1.32}]}, "−2": {"guest": 1.35, "atom_that_it_replaces": 0.91, "nearest_neighbours": [{"element": "Ta", "count": 1, "mean_charge": 2.76, "in_the_perfect_crystal": 3.05}, {"element": "O", "count": 6, "mean_charge": -1.33, "in_the_perfect_crystal": -1.32}]}}}, "second_code": {"method": "Our DFT code repeated the stable states in r²SCAN as single points on VASP's structures and spins, with its own PAW files and its own energies of the elements. It then searched each for a lower electronic state, with the spin free and the atoms held. The structures, the band edges, any change in a larger supercell and any hydrogen-like estimate are taken from the first calculation, so those aren't checked.", "levels_above_valence_band": {"(+4/+3)": {"VASP_eV": 3.86, "dft_eV": 3.87, "difference_as_percent_of_the_gap": 0.3}, "(+3/+2)": {"VASP_eV": 4.21, "dft_eV": 4.24, "difference_as_percent_of_the_gap": 0.6}, "(+2/+1)": {"VASP_eV": 4.31, "dft_eV": 4.34, "difference_as_percent_of_the_gap": 0.4}, "(+1/0)": {"VASP_eV": 4.46, "dft_eV": 4.48, "difference_as_percent_of_the_gap": 0.4}, "(0/−1)": {"VASP_eV": 4.71, "dft_eV": 4.74, "difference_as_percent_of_the_gap": 0.5}, "(−1/−2)": {"VASP_eV": 4.71, "dft_eV": 4.74, "difference_as_percent_of_the_gap": 0.5}}, "formation_energy_from_the_elements_in_mid_gap": {"VASP_eV": -2.42, "dft_eV": -2.5, "difference_as_percent": -3.6}, "search_by_charge": {"+4": "It found no state more than 0.05 eV lower.", "+3": "It found no state more than 0.05 eV lower.", "+2": "It found no state more than 0.05 eV lower.", "+1": "It found no state more than 0.05 eV lower.", "0": "It found no state more than 0.05 eV lower.", "−1": "It found no state more than 0.05 eV lower.", "−2": "It found no state more than 0.05 eV lower."}}, "g0w0": {"method": "Our DFT code ran G₀W₀ from r²SCAN, without spin–orbit coupling, on the host's own cell, with a k-mesh of 3×3×3, and on the defect's closed shells, with the supercell's 80 sites and one k-point. A closed shell's quasiparticle gives the level with the atoms held, and our own code corrects that for the cell's size, taking its charge as a point. VASP's energy of the relaxation that follows is added where an electron leaves, and subtracted where one arrives. A level that takes several electrons at once is the mean of its steps. These levels weren't converged in the cell's size or checked against measurements, and a d or f level can depend strongly on the functional from which G₀W₀ starts.", "host's_gap_eV": 5.8, "levels": {"(+4/+3)": {"r²SCAN's_level_as_percent_of_HSE06's_gap": 71, "G₀W₀'s_level_above_its_valence_band_eV": 4.0, "as_percent_of_its_gap": 69, "steps": [{"from_charge": 4, "to_charge": 3, "G₀W₀'s_level_with_the_atoms_held_eV": 4.83, "r²SCAN's_relaxation_energy_eV": 0.77, "change_in_a_larger_supercell_eV": -0.06}]}, "(+3/+2)": {"r²SCAN's_level_as_percent_of_HSE06's_gap": 77, "G₀W₀'s_level_above_its_valence_band_eV": 4.29, "as_percent_of_its_gap": 74, "steps": [{"from_charge": 2, "to_charge": 3, "G₀W₀'s_level_with_the_atoms_held_eV": 3.08, "r²SCAN's_relaxation_energy_eV": 1.2, "change_in_a_larger_supercell_eV": 0.01}]}, "(+2/+1)": {"r²SCAN's_level_as_percent_of_HSE06's_gap": 79, "G₀W₀'s_level_above_its_valence_band_eV": 4.54, "as_percent_of_its_gap": 78, "steps": [{"from_charge": 2, "to_charge": 1, "G₀W₀'s_level_with_the_atoms_held_eV": 5.28, "r²SCAN's_relaxation_energy_eV": 0.72, "change_in_a_larger_supercell_eV": -0.03}]}, "(−1/−2)": {"r²SCAN's_level_as_percent_of_HSE06's_gap": 87, "G₀W₀'s_level_above_its_valence_band_eV": 4.89, "as_percent_of_its_gap": 84, "steps": [{"from_charge": -2, "to_charge": -1, "G₀W₀'s_level_with_the_atoms_held_eV": 4.11, "r²SCAN's_relaxation_energy_eV": 0.79}]}}}}, "HSE06": {"method": {"name": "HSE06 supercell at one k-point, with the atoms relaxed from where r²SCAN left them after a search in PBEsol, and also from where the other hybrid did, and corrected for its size, with r²SCAN's changes of energy in a larger supercell of 190 atoms", "program": "Our DFT code, after the semilocal runs in VASP 6.6.1, with our own scripts for the search, the relaxations and the size correction", "known_error": "As it's run here, against 33 measured levels of 4d and 5d metals on a site (21 in Si or Ge), this method was 0.12 eV off on average, or 10% of the gap (32% at worst), and mostly too high, where guessing mid-gap is 26% off. Any that it didn't find in the gap (6) count as at its edge. That passed our mark. The tests of the method as it's run here weren't blind: the calculation, and our rules for which values count, were refined after results on those cases had been seen, though nothing was fitted to them."}, "values": {"host_band_gap_eV": 5.43, "stable_charges": [4, 3, 2, 1, 0, -1, -2], "transition_levels": [{"charges": "+4/+3", "above_valence_band_eV": 3.79, "below_conduction_band_eV": 1.64}, {"charges": "+3/+2", "above_valence_band_eV": 4.27, "below_conduction_band_eV": 1.15}, {"charges": "+2/+1", "above_valence_band_eV": 4.43, "below_conduction_band_eV": 0.99}, {"charges": "+1/0", "above_valence_band_eV": 4.59, "below_conduction_band_eV": 0.84}, {"charges": "0/-1", "above_valence_band_eV": 4.82, "below_conduction_band_eV": 0.61}, {"charges": "-1/-2", "above_valence_band_eV": 4.83, "below_conduction_band_eV": 0.59}], "capture_of_a_carrier": {"charge_before": 3, "captures": "hole", "zero_phonon_line_eV": 3.79, "relaxation_energy_eV": 1.23, "mean_phonon_energy_meV": 74, "huang_rhys_factor": 16.8, "classical_barrier_to_nonradiative_capture_eV": 1.32, "emission_peak_if_radiative_eV": 2.55, "emission_width_at_300_K_eV": 0.75}}}, "DD-RSH-CAM": {"method": {"name": "DD-RSH-CAM supercell at one k-point, with the atoms relaxed from where r²SCAN left them after a search in PBEsol, and corrected for its size, with r²SCAN's changes of energy in a larger supercell of 190 atoms", "program": "Our DFT code, after the semilocal runs in VASP 6.6.1, with our own scripts for the search, the relaxations and the size correction", "known_error": "As it's run here, against 31 measured levels of 4d and 5d metals on a site (21 in Si or Ge), this method was 0.17 eV off on average, or 13% of the gap (32% at worst), and mostly too high, where guessing mid-gap is 25% off. Any that it didn't find in the gap (6) count as at its edge. That passed our mark. It gave no value for 2 more. The tests of the method as it's run here weren't blind: the calculation, and our rules for which values count, were refined after results on those cases had been seen, though nothing was fitted to them."}, "values": {"host_band_gap_eV": 6.54, "stable_charges": [4, 3, 2, 1, 0, -2], "further_charges_may_be_stable": true, "transition_levels": [{"charges": "+4/+3", "above_valence_band_eV": 4.41, "below_conduction_band_eV": 2.13}, {"charges": "+3/+2", "above_valence_band_eV": 5.0, "below_conduction_band_eV": 1.54}, {"charges": "+2/+1", "above_valence_band_eV": 5.3, "below_conduction_band_eV": 1.24}, {"charges": "+1/0", "above_valence_band_eV": 5.45, "below_conduction_band_eV": 1.09}, {"charges": "0/-2", "above_valence_band_eV": 5.68, "below_conduction_band_eV": 0.86}], "capture_of_a_carrier": {"charge_before": 3, "captures": "hole", "zero_phonon_line_eV": 4.41, "relaxation_energy_eV": 1.31, "mean_phonon_energy_meV": 76, "huang_rhys_factor": 17.4, "classical_barrier_to_nonradiative_capture_eV": 1.83, "emission_peak_if_radiative_eV": 3.1, "emission_width_at_300_K_eV": 0.78}}}}, "agreement": "The functionals r²SCAN, HSE06 and DD-RSH-CAM agree that this defect can turn positive (a donor level) or negative (an acceptor level), but not on its charges: in r²SCAN and HSE06 it is stable at a charge of +4, +3, +2, +1, 0, −1 and −2; in DD-RSH-CAM at +4, +3, +2, +1, 0 and −2. A level counts here however deep it is, and needn't dope the crystal. Further charges may be stable in DD-RSH-CAM. Of the levels that can be compared, (+4/+3) differs most: r²SCAN, HSE06 and DD-RSH-CAM put it 71%, 70% and 67% of the way up their gaps, and differ by 4% of the gap. These results aren't independent: the hybrids start from r²SCAN's structures and spins, or from each other's, and try no other charge, and r²SCAN takes HSE06's band edges. At a charge of +2 their spins differ, with a net moment of 0 μB in r²SCAN, 0 μB in HSE06 and 2 μB in DD-RSH-CAM. At a charge of +1 their spins differ, with a net moment of 1 μB in r²SCAN, 1 μB in HSE06 and 3 μB in DD-RSH-CAM.", "formation_energy_from_the_elements_in_mid_gap": {"about": "The guest comes from its element at 0 K, and any atom that it replaces returns to its own, so no compound limits their chemical potentials. The Fermi level is in the middle of HSE06's gap, and each method has its own lowest charge there. The elements have r²SCAN's structures and magnetic orders in each method, but for weak moments and moves worth under 0.05 eV, and any change that r²SCAN found in a larger supercell is added in each. Unless it's noted otherwise, the r²SCAN and rev-vdW-DF2 values are VASP's, shifted by our DFT code's difference from it on single points in r²SCAN. The HSE06 value comes from the same code and supercells as its levels, with no dispersion forces. The rev-vdW-DF2 value comes from single points in VASP on r²SCAN's structures and spins, at each charge within 0.5 eV of the lowest in r²SCAN. HSE06's and rev-vdW-DF2's formation energies haven't been checked against measurements. HSE06's value rests on elemental Nb, and a hybrid is poorly suited to a metal with partly filled d bands.", "r²SCAN": {"program": "VASP, shifted towards our DFT code", "charge": 4, "energy_eV": -2.5}, "HSE06": {"program": "our DFT code", "charge": 4, "energy_eV": -2.67, "by_charge_with_fermi_level_at_valence_band_top_eV": {"+4": -13.52, "+3": -9.74, "+2": -5.46, "+1": -1.03, "0": 3.56, "−1": 8.38, "−2": 13.21}}, "rev-vdW-DF2": {"program": "VASP, shifted towards our DFT code", "charge": 4, "energy_eV": -2.14}, "agreement": {"on_the_sign": "they agree", "spread_eV": 0.53, "spread_as_percent_of_the_mean_size": 22}}, "explaining_quantities": {"about": "These are for the first supercell, and the charges that came out stable, except those whose energy is only an estimate. Each functional relaxes from the last one's structure, and stops once it's predicted to gain under 8 meV more (16 in r²SCAN, after its first step), so distances may be a few hundredths of an Å off its own minimum, or still the last one's. One k-point can split bonds that should be equal, by as much as 6% for a soft centre in a narrow gap, and so a splitting of that size doesn't show a real distortion. A guest's move off its site may be false too. Orbitals are Kohn–Sham ones at the supercell's one k-point, which misses the band edges, and count from that functional's own valence-band top with no correction for the cell's charge, so they aren't transition levels. The nearest atoms needn't all be bonded.", "host_band_edges_on_r²SCAN's_structure_with_the_mean_potentials_aligned": {"r²SCAN": {"valence_band_top_eV": 0.0, "conduction_band_bottom_eV": 4.33}, "HSE06": {"valence_band_top_eV": -0.72, "conduction_band_bottom_eV": 4.71}}, "host_static_permittivity_in_r²SCAN_principal_values": [34.2, 39.5, 39.5], "r²SCAN": {"moments_and_shares": "within VASP's atomic spheres", "nearest_atoms_of_the_replaced_atom_Å": {"O": [2.03, 2.03, 2.03, 2.27, 2.28, 2.28]}, "by_charge": {"+4": {"nearest_atoms_Å": {"O": [1.92, 1.92, 1.92, 2.09, 2.1, 2.11]}, "guest_off_its_site_Å": 0.04, "largest_move_of_a_host_atom_Å": 0.17, "the_cell's_moment_μB": 0, "highest_filled_orbital": {"eV": -0.08, "percent_on_the_guest": 0}, "lowest_empty_orbital": {"eV": 3.77, "percent_on_the_guest": 61}}, "+3": {"nearest_atoms_Å": {"O": [1.93, 2.03, 2.07, 2.1, 2.12, 2.17]}, "guest_off_its_site_Å": 0.11, "largest_move_of_a_host_atom_Å": 0.16, "the_cell's_moment_μB": 1, "moment_on_the_guest_μB": 0.67, "highest_filled_orbital": {"eV": 3.06, "percent_on_the_guest": 69}, "lowest_empty_orbital": {"eV": 3.97, "percent_on_the_guest": 62}}, "+2": {"is_settled": false, "nearest_atoms_Å": {"O": [1.95, 2.05, 2.06, 2.09, 2.19, 2.22]}, "guest_off_its_site_Å": 0.31, "largest_move_of_a_host_atom_Å": 0.18, "the_cell's_moment_μB": 0, "highest_filled_orbital": {"eV": 2.99, "percent_on_the_guest": 49}, "lowest_empty_orbital": {"eV": 4.09, "percent_on_the_guest": 49}}, "+1": {"is_settled": false, "nearest_atoms_Å": {"O": [2.08, 2.1, 2.11, 2.18, 2.19, 2.19]}, "guest_off_its_site_Å": 0.34, "largest_move_of_a_host_atom_Å": 0.21, "the_cell's_moment_μB": 1, "moment_on_the_guest_μB": 0.63, "highest_filled_orbital": {"eV": 3.27, "percent_on_the_guest": 63}, "lowest_empty_orbital": {"eV": 4.16, "percent_on_the_guest": 56}}, "0": {"is_settled": false, "nearest_atoms_Å": {"O": [2.18, 2.18, 2.19, 2.19, 2.19, 2.2], "Ta": [2.66]}, "guest_off_its_site_Å": 0.37, "largest_move_of_a_host_atom_Å": 0.2, "the_cell's_moment_μB": 2, "moment_on_the_guest_μB": 1.13, "highest_filled_orbital": {"eV": 3.35, "percent_on_the_guest": 60}, "lowest_empty_orbital": {"eV": 4.29, "percent_on_the_guest": 15}}, "-1": {"nearest_atoms_Å": {"O": [2.18, 2.19, 2.2, 2.22, 2.22, 2.23], "Ta": [2.67]}, "guest_off_its_site_Å": 0.4, "largest_move_of_a_host_atom_Å": 0.29, "the_cell's_moment_μB": 1, "moment_on_the_guest_μB": 0.57, "highest_filled_orbital": {"eV": 3.5, "percent_on_the_guest": 38}, "lowest_empty_orbital": {"eV": 4.27, "percent_on_the_guest": 22}}, "-2": {"nearest_atoms_Å": {"O": [2.21, 2.22, 2.23, 2.24, 2.25, 2.25], "Ta": [2.64]}, "guest_off_its_site_Å": 0.4, "largest_move_of_a_host_atom_Å": 0.32, "the_cell's_moment_μB": 0, "highest_filled_orbital": {"eV": 3.42, "percent_on_the_guest": 40}, "lowest_empty_orbital": {"eV": 4.34, "percent_on_the_guest": 0}}}}, "HSE06": {"moments_and_shares": "Hirshfeld's and Voronoi's, in our DFT code", "nearest_atoms_of_the_replaced_atom_Å": {"O": [2.04, 2.04, 2.05, 2.28, 2.28, 2.29]}, "by_charge": {"+4": {"nearest_atoms_Å": {"O": [1.91, 1.91, 1.91, 2.08, 2.09, 2.09]}, "guest_off_its_site_Å": 0.07, "largest_move_of_a_host_atom_Å": 0.17, "the_cell's_moment_μB": 0, "highest_filled_orbital": {"eV": -0.1, "percent_on_the_guest": 0}, "lowest_empty_orbital": {"eV": 4.99, "percent_on_the_guest": 47}}, "+3": {"nearest_atoms_Å": {"O": [1.92, 2.03, 2.07, 2.08, 2.09, 2.15]}, "guest_off_its_site_Å": 0.13, "largest_move_of_a_host_atom_Å": 0.17, "the_cell's_moment_μB": 1, "moment_on_the_guest_μB": 0.72, "highest_filled_orbital": {"eV": 3.18, "percent_on_the_guest": 61}, "lowest_empty_orbital": {"eV": 5.26, "percent_on_the_guest": 40}}, "+2": {"nearest_atoms_Å": {"O": [1.95, 2.04, 2.06, 2.07, 2.2, 2.2]}, "guest_off_its_site_Å": 0.33, "largest_move_of_a_host_atom_Å": 0.18, "the_cell's_moment_μB": 0, "highest_filled_orbital": {"eV": 3.36, "percent_on_the_guest": 43}, "lowest_empty_orbital": {"eV": 5.37, "percent_on_the_guest": 27}}, "+1": {"nearest_atoms_Å": {"O": [2.08, 2.1, 2.11, 2.16, 2.17, 2.23]}, "guest_off_its_site_Å": 0.38, "largest_move_of_a_host_atom_Å": 0.22, "the_cell's_moment_μB": 1, "moment_on_the_guest_μB": 0.68, "highest_filled_orbital": {"eV": 3.54, "percent_on_the_guest": 56}, "lowest_empty_orbital": {"eV": 5.36, "percent_on_the_guest": 14}}, "0": {"nearest_atoms_Å": {"O": [2.18, 2.18, 2.18, 2.19, 2.19, 2.2], "Ta": [2.67]}, "guest_off_its_site_Å": 0.38, "largest_move_of_a_host_atom_Å": 0.2, "the_cell's_moment_μB": 2, "moment_on_the_guest_μB": 1.24, "highest_filled_orbital": {"eV": 3.81, "percent_on_the_guest": 30}, "lowest_empty_orbital": {"eV": 5.46, "percent_on_the_guest": 9}}, "-1": {"nearest_atoms_Å": {"O": [2.17, 2.18, 2.19, 2.2, 2.23, 2.24], "Ta": [2.68]}, "guest_off_its_site_Å": 0.41, "largest_move_of_a_host_atom_Å": 0.3, "the_cell's_moment_μB": 1, "moment_on_the_guest_μB": 0.65, "highest_filled_orbital": {"eV": 4.03, "percent_on_the_guest": 32}, "lowest_empty_orbital": {"eV": 5.47, "percent_on_the_guest": 12}}, "-2": {"nearest_atoms_Å": {"O": [2.2, 2.2, 2.21, 2.25, 2.25, 2.25], "Ta": [2.65]}, "guest_off_its_site_Å": 0.41, "largest_move_of_a_host_atom_Å": 0.31, "the_cell's_moment_μB": 0, "highest_filled_orbital": {"eV": 3.94, "percent_on_the_guest": 34}, "lowest_empty_orbital": {"eV": 5.49, "percent_on_the_guest": 0}}}}, "DD-RSH-CAM": {"moments_and_shares": "Hirshfeld's and Voronoi's, in our DFT code", "nearest_atoms_of_the_replaced_atom_Å": {"O": [2.06, 2.06, 2.06, 2.28, 2.29, 2.3]}, "by_charge": {"+4": {"nearest_atoms_Å": {"O": [1.9, 1.91, 1.91, 2.07, 2.07, 2.08]}, "guest_off_its_site_Å": 0.09, "largest_move_of_a_host_atom_Å": 0.19, "the_cell's_moment_μB": 0, "highest_filled_orbital": {"eV": -0.07, "percent_on_the_guest": 0}, "lowest_empty_orbital": {"eV": 6.17, "percent_on_the_guest": 46}}, "+3": {"nearest_atoms_Å": {"O": [1.92, 2.04, 2.08, 2.08, 2.09, 2.15]}, "guest_off_its_site_Å": 0.13, "largest_move_of_a_host_atom_Å": 0.18, "the_cell's_moment_μB": 1, "moment_on_the_guest_μB": 0.76, "highest_filled_orbital": {"eV": 3.24, "percent_on_the_guest": 64}, "lowest_empty_orbital": {"eV": 6.47, "percent_on_the_guest": 35}}, "+2": {"nearest_atoms_Å": {"O": [2.05, 2.08, 2.09, 2.15, 2.15, 2.18]}, "guest_off_its_site_Å": 0.18, "largest_move_of_a_host_atom_Å": 0.12, "the_cell's_moment_μB": 2, "moment_on_the_guest_μB": 1.41, "highest_filled_orbital": {"eV": 3.77, "percent_on_the_guest": 59}, "lowest_empty_orbital": {"eV": 6.6, "percent_on_the_guest": 6}}, "+1": {"nearest_atoms_Å": {"O": [2.17, 2.17, 2.17, 2.18, 2.18, 2.18]}, "guest_off_its_site_Å": 0.23, "largest_move_of_a_host_atom_Å": 0.1, "the_cell's_moment_μB": 3, "moment_on_the_guest_μB": 1.9, "highest_filled_orbital": {"eV": 4.07, "percent_on_the_guest": 60}, "lowest_empty_orbital": {"eV": 6.53, "percent_on_the_guest": 11}}, "0": {"nearest_atoms_Å": {"O": [2.18, 2.18, 2.19, 2.21, 2.21, 2.21], "Ta": [2.65]}, "guest_off_its_site_Å": 0.38, "largest_move_of_a_host_atom_Å": 0.19, "the_cell's_moment_μB": 2, "moment_on_the_guest_μB": 1.39, "highest_filled_orbital": {"eV": 4.27, "percent_on_the_guest": 29}, "lowest_empty_orbital": {"eV": 6.61, "percent_on_the_guest": 6}}, "-2": {"nearest_atoms_Å": {"O": [2.19, 2.19, 2.2, 2.26, 2.26, 2.26], "Ta": [2.66]}, "guest_off_its_site_Å": 0.42, "largest_move_of_a_host_atom_Å": 0.31, "the_cell's_moment_μB": 0, "highest_filled_orbital": {"eV": 4.33, "percent_on_the_guest": 36}, "lowest_empty_orbital": {"eV": 6.62, "percent_on_the_guest": 0}}}}}, "structure": {"host": {"relaxed_in": "r²SCAN", "relaxed_by": "our DFT code", "cell": {"a": 5.137, "c": 13.801}, "sites": [["Li", "6a", 0, 0, 0], ["Ta", "6a", 0, 0, 0.2171], ["O", "18b", 0.0471, 0.3436, 0.286]], "starting_structure": "a measured one from the Crystallography Open Database"}, "defect_in_r²SCAN": {"supercell_vectors_Å": [[5.137, -8.898, 0.0], [-5.137, -8.898, 0.0], [-5.137, -2.966, -9.201]], "the_16_nearest_atoms_from_the_guest_by_charge_Å": {"+4": [["O", 1.79, 0.02, -0.69], ["O", -0.88, -1.56, -0.69], ["O", -0.91, 1.55, -0.69], ["O", 0.57, -1.37, 1.48], ["O", 0.9, 1.19, 1.48], ["O", -1.48, 0.19, 1.48], ["Ta", 0.0, 0.0, 3.06], ["Ta", 2.72, 1.55, 0.63], ["Ta", -0.02, -3.13, 0.63], ["Ta", -2.7, 1.59, 0.64], ["O", -3.18, 0.07, -0.7], ["O", 1.54, -2.79, -0.7], ["O", 1.65, 2.74, -0.69], ["O", 1.02, -1.31, -3.0], ["O", -1.65, -0.21, -3.0], ["O", 0.63, 1.54, -3.0]], "+3": [["O", -0.97, 1.52, -0.7], ["O", 1.88, -0.06, -0.76], ["O", -0.91, -1.69, -0.75], ["O", 0.56, -1.43, 1.43], ["O", 0.91, 1.18, 1.51], ["O", -1.57, 0.11, 1.49], ["Ta", -0.04, -0.07, 3.0], ["Ta", 2.67, 1.45, 0.6], ["Ta", -2.73, 1.49, 0.61], ["O", 1.61, 2.65, -0.73], ["Ta", -0.06, -3.18, 0.57], ["O", -3.21, -0.01, -0.74], ["O", 1.53, -2.89, -0.73], ["O", 0.6, 1.46, -3.03], ["O", -1.67, -0.29, -3.03], ["Ta", 0.04, 3.0, -1.78]], "+2, not settled": [["O", -1.08, 1.41, -0.8], ["O", 0.47, -1.5, 1.32], ["O", 1.8, -0.17, -1.0], ["O", 0.74, 1.16, 1.58], ["O", -0.99, -1.75, -0.87], ["O", -1.7, 0.02, 1.42], ["Ta", 2.42, 1.26, 0.44], ["Ta", -0.19, -0.14, 2.92], ["O", 1.46, 2.54, -0.87], ["Ta", -2.84, 1.36, 0.5], ["Ta", -0.19, -3.24, 0.43], ["O", 1.42, -3.0, -0.87], ["O", -3.34, -0.11, -0.85], ["Ta", -0.11, 2.89, -1.91], ["O", 0.48, 1.35, -3.16], ["Li", -0.18, 2.86, 2.12]], "+1, not settled": [["O", 1.8, 0.0, -1.05], ["O", -1.07, 1.55, -0.92], ["O", 0.55, -1.52, 1.36], ["O", -1.75, 0.1, 1.3], ["O", 0.81, 1.4, 1.48], ["O", -1.04, -1.67, -0.97], ["Ta", -0.13, 0.01, 2.73], ["Ta", 2.46, 1.43, 0.36], ["Ta", -0.15, -3.08, 0.33], ["Ta", -2.81, 1.5, 0.37], ["O", 1.5, 2.7, -0.96], ["O", 1.43, -2.85, -0.97], ["O", -3.35, 0.03, -0.98], ["Li", 2.47, -1.55, 2.03], ["Ta", -0.12, 2.97, -1.96], ["Ta", 2.48, -1.61, -2.01]], "0, not settled": [["O", -0.94, -1.66, -1.06], ["O", 1.91, 0.05, -1.05], ["O", 0.77, -1.5, 1.4], ["O", -1.0, 1.65, -1.04], ["O", 0.9, 1.43, 1.39], ["O", -1.7, 0.12, 1.39], ["Ta", -0.02, 0.01, 2.66], ["Ta", -0.02, -2.95, 0.31], ["Ta", 2.55, 1.5, 0.31], ["Ta", -2.6, 1.5, 0.31], ["O", 1.55, -2.8, -1.03], ["O", 1.63, 2.78, -1.03], ["O", -3.23, 0.07, -1.03], ["Ta", 2.58, -1.53, -2.03], ["Li", 2.63, -1.5, 2.0], ["Ta", 0.01, 3.02, -2.02]], "-1": [["O", 0.74, -1.44, 1.46], ["O", 1.86, 0.09, -1.15], ["O", 0.75, 1.52, 1.41], ["O", -1.77, 0.13, 1.34], ["O", -1.04, -1.61, -1.13], ["O", -1.07, 1.66, -1.04], ["Ta", -0.08, 0.06, 2.66], ["Ta", -0.08, -2.79, 0.25], ["Ta", 2.38, 1.46, 0.28], ["Ta", -2.68, 1.53, 0.3], ["O", 1.55, 2.82, -1.05], ["O", 1.48, -2.85, -1.08], ["O", -3.34, 0.11, -1.05], ["Ta", 2.47, -1.51, -2.07], ["Li", 2.57, -1.46, 2.02], ["Ta", -0.09, 3.04, -2.02]], "-2": [["O", 0.89, -1.45, 1.41], ["O", -1.7, -0.04, 1.43], ["O", 0.86, 1.48, 1.42], ["O", -0.96, 1.67, -1.16], ["O", 1.93, 0.02, -1.15], ["O", -0.91, -1.7, -1.15], ["Ta", 0.02, 0.01, 2.64], ["Ta", -2.41, 1.39, 0.25], ["Ta", 0.03, -2.82, 0.25], ["Ta", 2.45, 1.41, 0.24], ["O", 1.61, -2.86, -1.07], ["O", 1.72, 2.81, -1.08], ["O", -3.29, 0.08, -1.08], ["Ta", -2.59, -1.42, -2.06], ["Ta", 0.09, 3.01, -2.07], ["Li", -2.64, -1.59, 1.99]]}}}, "notes": {"on all the methods": ["Charges from +4 to −2 were calculated, in a supercell of 80 atoms whose images lie 10.3 Å apart. There, at one mean-value k-point, away from Γ, VASP relaxed 81 defect structures with PBEsol, and then, with r²SCAN, the best at each charge that the defect held. A relaxation stops, often at its first step in the second functional, once it is predicted to gain under 4 meV more in the first or 8 meV in the second (16 after its first step), and that gain is counted. One that runs out of steps may have up to 50 meV left. The size correction (after Kumagai and Oba) uses a static permittivity of 34 to 39 by axis. Of the structures in PBEsol, 44 began from random distortions, at charges of +4, +3, +2, +1, 0, −1 and −2. Where PBEsol left other forms near the best there, the lowest few were relaxed in r²SCAN too. That stage found no clearly lower state that is counted. Since the first supercell's size can decide between close structures, one more of them, at a charge of +2, was relaxed in r²SCAN in a larger one too. No clearly lower state came of that.", "Only the nearest neighbours are listed, so longer bonds may be left out.", "Every value leaves out spin–orbit coupling, which in r²SCAN narrows the host's gap by 0.12 eV (3%).", "The host was relaxed with its symmetry kept. On a coarser k-mesh that both codes took, VASP's gap with the supercell's PAW files differs from our DFT code's in HSE06 by −0.098 eV (−1.8%), and in DD-RSH-CAM by −0.198 eV (−3.0%). The conduction-band bottom is set by our DFT code's gap, so depths below it from VASP's cells would change by as much against VASP's own.", "DD-RSH-CAM's share of exact exchange comes from the electronic permittivity in r²SCAN, and wasn't made self-consistent. Fitted to the screening in the random-phase approximation on r²SCAN's bands, its inverse range is 1.42 Å⁻¹.", "The search can still miss a lower structure. In 91 settled defects of a random sample, twelve further random starting structures at each charge that they held lowered the least energy at some Fermi level by over 0.1 eV in 11, in r²SCAN's first supercell. The median of those falls was 0.4 eV (17% of the gap), and the largest 1.9 eV. Counting unstable charges too, 27 of 424 states fell by over 0.1 eV. This record's values include no such further random structures.", "To scale any error here, 0.1 eV is 1.8% of this crystal's gap in HSE06. The tests and other runs of ours that the methods' notes cite mostly used earlier builds of the programs."], "on r²SCAN": ["Aligned by the mean electrostatic potential, HSE06's valence-band top lies 0.72 eV below r²SCAN's, and its conduction-band bottom 0.38 eV above r²SCAN's, whose gap is 4.33 eV with the supercell's settings. Unless it is said below, a deep level stays put while those edges move, so its depth changes by that edge's shift.", "With r²SCAN, VASP also relaxed the states that are stable or nearly so in a larger supercell, of 190 atoms whose images lie 13.7 Å apart, and corrected them likewise. That changed their energies by +0.08 eV at +4, +0.02 eV at +3, +0.04 eV at +2, +0.01 eV at +1, −0.03 eV at 0, −0.04 eV at −1 and −0.04 eV at −2. The results include those changes, while the structures and the relaxation that follows a capture are the first cell's. Any other charge takes the change of the nearest one that was repeated. Counting from the valence-band top, the first cell alone gave (+4/+3) at 3.92 eV; (+3/+2) at 4.19 eV; (+2/+1) at 4.34 eV; (+1/0) at 4.49 eV; (0/−2) at 4.72 eV.", "At a charge of +4, it has 6 O at 1.92 to 2.11 Å, where Li had 6 O at 2.04 to 2.28 Å. At a charge of +3, with one unpaired electron and 78% of the atoms' spin on one Nb, it has 6 O at 1.93 to 2.17 Å, where Li had 6 O at 2.04 to 2.28 Å. At a charge of +2, it has 6 O at 1.95 to 2.22 Å, where Li had 6 O at 2.04 to 2.28 Å, and lies 0.3 Å off the site. At a charge of +1, with one unpaired electron and 74% of the atoms' spin on one Nb, it has 6 O at 2.08 to 2.19 Å, where Li had 6 O at 2.04 to 2.28 Å, and lies 0.3 Å off the site. At a charge of 0, with two unpaired electrons and 64% of the atoms' spin on one Nb, it has 6 O at 2.19 Å and 1 Ta at 2.66 Å, where Li had 6 O at 2.04 to 2.28 Å, and lies 0.4 Å off the site.", "At a charge of +3 the defect can capture a hole from the valence-band top, which frees 3.86 eV. The atoms then move, by 2.1 amu^½ Å in mass-weighted distance, and give 1.16 eV to phonons, so the emission peaks at 2.69 eV. Of that relaxation, 0.46 eV is the correction for the cell's size, mostly for the ions' polarisation beyond it. The motion and its forces are only those within the cell. By the forces that set off that motion, the phonons' mean energy is 72 meV, and so the Huang–Rhys factor is 16. That makes the band 0.68 eV wide at half its height in the cold, and 0.73 eV at 300 K. The two states' parabolas cross 1.6 eV up, which is the classical barrier to capture without light. Any error in HSE06's gap passes into these energies. Stiff modes rule the phonons' mean energy, so the Huang–Rhys factor is a lower bound. This isn't the light of a transition within Nb's own d or f shells, which wasn't calculated. The hole is taken from its band's edge, though by this method it first traps itself in this crystal, by 0.79 eV, which would lower the zero-phonon line by as much. In our tests of an earlier version of this method in GaN, emission peaks were 0.15 to 0.9 eV too low, or 4 to 26% of its gap.", "Where Nb has a partly filled d or f shell, its levels are less sure, since r²SCAN misplaces such a shell. The spin isn't settled, since in the first supercell, with two unpaired electrons the charge of +2 lies only about 0.01 eV higher than with none; and with three unpaired electrons the charge of +1 lies only about 0.05 eV higher than with one; and with no unpaired electrons the charge of 0 lies only about 0.05 eV higher than with two.", "O₂ is taken as no richer than at 1000 K and 1 bar, and all else is at 0 K. With the Fermi level less than 3.72 eV above the valence-band top its energy is below zero, so it would form until it had pushed the Fermi level back.", "The size correction reaches 1.8 eV in the first supercell, so the energy at a charge of +4 is less sure. The charges +2, +1 and −1 are stable by 0.07 eV at most, which is within this method's error, so they may not all be stable. Its structure at a charge of −1 and −2 isn't described here, and may differ by bonds that are broken or made. In such a compound of Ta, HSE06's gap may be too wide as well as too narrow, and the levels' depths err with it. The edges' error also passes into the formation energies of charged states, and of those with a shallow or localised carrier.", "The chemical potentials rest on energies at 0 K in r²SCAN, by our DFT code, of the elements, the host and any competing phases, each relaxed within its symmetry and searched for lower magnetic states in small cells. Those phases were picked from lists of known and predicted crystals by earlier calculations and learned potentials' estimates, so one may have been missed. Unmeasured cells that seem to be only the host with a little of the guest weren't counted.", "The potentials depend on a compound of which our lists have no measured structure. If it isn't really so stable, the defect would usually cost less."], "on HSE06": ["Our DFT code then relaxed the perfect cell and twelve of the defect's structures in HSE06, on the same lattice. The perfect cell's atoms moved by up to 0.02 Å, which gained 0.08 eV, and the defect's structures were given the same moves beforehand. The valence-band top and the gap of 5.43 eV are HSE06's by our DFT code for the crystal's own cell, whose atoms were relaxed likewise, but on a k-mesh and with its symmetry kept. That narrowed the gap by 0.01 eV.", "At each structure's end our DFT code searched for a lower electronic state, with the net spin free. The atoms were held in that search, so it can miss a state that is lower only once they have moved. For the states that count it found none more than 0.03 eV lower.", "At a charge of +2 the defect was also relaxed from the structure and spin that it has in DD-RSH-CAM, which gave no clearly lower state that it holds tightly. At a charge of +1 the defect was also relaxed from the structure and spin that it has in DD-RSH-CAM, which gave no clearly lower state that it holds tightly.", "With r²SCAN, VASP also relaxed the states that are stable or nearly so in a larger supercell, of 190 atoms whose images lie 13.7 Å apart, and corrected them likewise. That changed their energies by +0.08 eV at +4, +0.02 eV at +3, +0.04 eV at +2, +0.01 eV at +1, −0.03 eV at 0, −0.04 eV at −1 and −0.04 eV at −2. HSE06 wasn't run in that cell, and its energies at those charges are given the same changes. Any other charge takes the change of the nearest one that was repeated.", "As the Fermi level rises through the gap, the defect's charge goes from +4 to +3, then +2, then +1, then 0, then −1, then −2. (+4/+3) lies 3.79 eV above the valence-band top and 1.64 eV below the conduction-band bottom. (+3/+2) lies 4.27 eV above the valence-band top and 1.15 eV below the conduction-band bottom. (+2/+1) lies 4.43 eV above the valence-band top and 0.99 eV below the conduction-band bottom. (+1/0) lies 4.59 eV above the valence-band top and 0.84 eV below the conduction-band bottom. (0/−1) lies 4.82 eV above the valence-band top and 0.61 eV below the conduction-band bottom. (−1/−2) lies 4.83 eV above the valence-band top and 0.59 eV below the conduction-band bottom.", "Counting from the valence-band top, the study from r²SCAN's energies, in HSE06's gap of 5.44 eV on r²SCAN's structure, has (+4/+3) at 3.86 eV; (+3/+2) at 4.20 eV; (+2/+1) at 4.31 eV; (+1/0) at 4.46 eV; (0/−1) at 4.71 eV; (−1/−2) at 4.72 eV.", "At a charge of +4, it has 6 O at 1.91 to 2.09 Å, where Li had 6 O at 2.05 to 2.29 Å. At a charge of +3, with one unpaired electron and 72% of the atoms' spin on one Nb, it has 6 O at 1.92 to 2.15 Å, where Li had 6 O at 2.05 to 2.29 Å. At a charge of +2, it has 6 O at 1.95 to 2.20 Å, where Li had 6 O at 2.05 to 2.29 Å, and lies 0.3 Å off the site. At a charge of +1, with one unpaired electron and 68% of the atoms' spin on one Nb, it has 6 O at 2.08 to 2.23 Å, where Li had 6 O at 2.05 to 2.29 Å, and lies 0.4 Å off the site. At a charge of 0, with two unpaired electrons and 58% of the atoms' spin on one Nb, it has 6 O at 2.19 Å, where Li had 6 O at 2.05 to 2.29 Å, and lies 0.4 Å off the site.", "The defect's own relaxation in HSE06 gained 0.05 eV at +4, 0.03 eV at +3, 0.03 eV at +2, 0.04 eV at +1, 0.02 eV at 0, 0.02 eV at −1 and 0.03 eV at −2.", "At a charge of +3 the defect can capture a hole from the valence-band top, which frees 3.79 eV. The atoms then move, by 2.2 amu^½ Å in mass-weighted distance, and give 1.23 eV to phonons, so the emission peaks at 2.55 eV. Of that relaxation, 0.46 eV is the correction for the cell's size, mostly for the ions' polarisation beyond it. The motion and its forces are only those within the cell. By the forces that set off that motion, the phonons' mean energy is 74 meV, and so the Huang–Rhys factor is 17. That makes the band 0.71 eV wide at half its height in the cold, and 0.75 eV at 300 K. The two states' parabolas cross 1.3 eV up, which is the classical barrier to capture without light. Any error in HSE06's gap passes into these energies. Stiff modes rule the phonons' mean energy, so the Huang–Rhys factor is a lower bound. This isn't the light of a transition within Nb's own d or f shells, which wasn't calculated. This hybrid's light, as it's calculated here, wasn't checked against measurement.", "Where Nb has a partly filled d or f shell, its levels are less sure, since its starting structures and spins come from semilocal functionals, and a hybrid too can misplace such a shell.", "The charges +2, +1, 0 and −1 are stable by 0.12 eV at most, which is within this method's error, so they may not all be stable. In such a compound of Ta, HSE06's gap may be too wide as well as too narrow, and the levels' depths err with it."], "on DD-RSH-CAM": ["Our DFT code then relaxed the perfect cell and ten of the defect's structures in DD-RSH-CAM, on the same lattice. The perfect cell's atoms moved by up to 0.04 Å, which gained 0.30 eV, and the defect's structures were given the same moves beforehand. The valence-band top and the gap of 6.54 eV are DD-RSH-CAM's by our DFT code for the crystal's own cell, whose atoms were relaxed likewise, but on a k-mesh and with its symmetry kept. That narrowed the gap by 0.01 eV. DD-RSH-CAM's share of exact exchange falls from 100% at short range to 22% at long range, which is the inverse of the crystal's electronic permittivity, and is half way between at 0.3 Å. Where a band edge is made of d levels whose shell isn't full, DD-RSH-CAM's gap can be far too wide: by 1 to 3 eV in the monoxides from MnO to NiO (Liu et al., 2020, J. Phys.: Condens. Matter 32, 015502). In our tests it is 0.7 eV too wide in TiO₂, whose shell is empty, and in LiCoO₂, whose cobalt has no moment, it is 6.5 eV where HSE06 gives 4.2.", "At each structure's end our DFT code searched for a lower electronic state, with the net spin free. The atoms were held in that search, so it can miss a state that is lower only once they have moved. For the states that count it found none more than 0.03 eV lower.", "With r²SCAN, VASP also relaxed the states that are stable or nearly so in a larger supercell, of 190 atoms whose images lie 13.7 Å apart, and corrected them likewise. That changed their energies by +0.08 eV at +4, +0.02 eV at +3, +0.04 eV at +2, +0.01 eV at +1, −0.03 eV at 0, −0.04 eV at −1 and −0.04 eV at −2. DD-RSH-CAM wasn't run in that cell, and its energies at those charges are given the same changes. Any other charge takes the change of the nearest one that was repeated.", "As the Fermi level rises through the gap, the defect's charge goes from +4 to +3, then +2, then +1, then 0, then −2. (+4/+3) lies 4.41 eV above the valence-band top and 2.13 eV below the conduction-band bottom. (+3/+2) lies 5.00 eV above the valence-band top and 1.54 eV below the conduction-band bottom. (+2/+1) lies 5.30 eV above the valence-band top and 1.24 eV below the conduction-band bottom. (+1/0) lies 5.45 eV above the valence-band top and 1.09 eV below the conduction-band bottom. (0/−2) lies 5.68 eV above the valence-band top and 0.86 eV below the conduction-band bottom. It takes more than one electron at once, but there the charge −1 lies 0.01 eV higher, so near that a negative U isn't shown.", "Counting from the valence-band top, the study from r²SCAN's energies, in HSE06's gap of 5.4 eV, has (+4/+3) at 3.86 eV; (+3/+2) at 4.20 eV; (+2/+1) at 4.31 eV; (+1/0) at 4.46 eV; (0/−1) at 4.71 eV; (−1/−2) at 4.72 eV. That puts (+4/+3) 1.58 eV, (+3/+2) 1.23 eV, (+2/+1) 1.12 eV, (+1/0) 0.98 eV, (0/−1) 0.73 eV and (−1/−2) 0.72 eV below HSE06's conduction-band bottom.", "At a charge of +4, it has 6 O at 1.90 to 2.08 Å, where Li had 6 O at 2.06 to 2.29 Å. At a charge of +3, with one unpaired electron and 75% of the atoms' spin on one Nb, it has 6 O at 1.92 to 2.15 Å, where Li had 6 O at 2.06 to 2.29 Å. At a charge of +2, with two unpaired electrons and 70% of the atoms' spin on one Nb, it has 6 O at 2.05 to 2.18 Å, where Li had 6 O at 2.06 to 2.29 Å. At a charge of +1, with three unpaired electrons and 63% of the atoms' spin on one Nb, it has 6 O at 2.17 Å, where Li had 6 O at 2.06 to 2.29 Å. At a charge of 0, with two unpaired electrons and 63% of the atoms' spin on one Nb, it has 6 O at 2.18 to 2.21 Å and 1 Ta at 2.65 Å, where Li had 6 O at 2.06 to 2.29 Å, and lies 0.4 Å off the site.", "The defect's own relaxation in DD-RSH-CAM gained 0.17 eV at +4, 0.09 eV at +3, 0.05 eV at +2, 0.03 eV at +1, 0.04 eV at 0, 0.05 eV at −1 and 0.07 eV at −2.", "At a charge of +3 the defect can capture a hole from the valence-band top, which frees 4.41 eV. The atoms then move, by 2.1 amu^½ Å in mass-weighted distance, and give 1.31 eV to phonons, so the emission peaks at 3.10 eV. Of that relaxation, 0.43 eV is the correction for the cell's size, mostly for the ions' polarisation beyond it. The motion and its forces are only those within the cell. By the forces that set off that motion, the phonons' mean energy is 76 meV, and so the Huang–Rhys factor is 17. That makes the band 0.74 eV wide at half its height in the cold, and 0.78 eV at 300 K. The two states' parabolas cross 1.8 eV up, which is the classical barrier to capture without light. Any error in DD-RSH-CAM's gap passes into these energies. Stiff modes rule the phonons' mean energy, so the Huang–Rhys factor is a lower bound. This isn't the light of a transition within Nb's own d or f shells, which wasn't calculated. This hybrid's light, as it's calculated here, wasn't checked against measurement.", "Where Nb has a partly filled d or f shell, its levels are less sure, since its starting structures and spins come from semilocal functionals, and a hybrid too can misplace such a shell.", "The charge +1 is stable by only 0.08 eV, which is within this method's error, so it may not be stable at all."]}, "run_times": ["HSE06 single point, with a search for lower states, in our DFT code, 2 runs (80 atoms): 162 to 482 s each on 8 vCPUs (AMD EPYC).", "HSE06 relaxation, with a search for lower states, in our DFT code, 13 runs (80 atoms): 239 to 4,297 s each on 8 vCPUs (AMD EPYC, Intel Xeon).", "HSE06 band edges of the host in our DFT code (10 atoms): 16 s on 16 vCPUs (AMD EPYC).", "HSE06 relaxation of the host's own cell in our DFT code (10 atoms): 72 s on 8 vCPUs (Intel Xeon).", "HSE06 band edges of the host in our DFT code (10 atoms): 183 s on 8 vCPUs (Intel Xeon).", "DD-RSH-CAM single point, with a search for lower states, in our DFT code, 2 runs (80 atoms): 278 to 613 s each on 8 vCPUs (AMD EPYC).", "DD-RSH-CAM relaxation, with a search for lower states, in our DFT code, 11 runs (80 atoms): 610 to 5,566 s each on 8 vCPUs (AMD EPYC, Intel Xeon).", "DD-RSH-CAM band edges of the host in our DFT code (10 atoms): 32 s on 16 vCPUs (AMD EPYC).", "DD-RSH-CAM relaxation of the host's own cell in our DFT code (10 atoms): 115 s on 8 vCPUs (AMD EPYC).", "DD-RSH-CAM band edges of the host in our DFT code (10 atoms): 120 s on 8 vCPUs (AMD EPYC).", "HSE06 single point of a reference in our DFT code, 2 runs (1 atoms): 10 to 20 s each on 8 vCPUs (AMD EPYC).", "r²SCAN single point, with a search for lower states, in our DFT code, 8 runs (80 atoms): 58 to 201 s each on 8 vCPUs (AMD EPYC, Intel Xeon).", "r²SCAN single point of a reference in our DFT code, 2 runs (1 atoms): 3 to 5 s each on 8 vCPUs (AMD EPYC).", "G₀W₀ of the host in our DFT code (10 atoms): 7 s on 16 vCPUs (AMD EPYC).", "G₀W₀ of a doped supercell in our DFT code, 3 runs (80 atoms): 76 to 116 s each on 16 vCPUs (AMD EPYC, Intel Xeon)."]}